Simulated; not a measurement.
{"formula": "Ba2BiTaO6", "space_group": "C2/m", "property": "point defect", "of": {"defect": "K on Ba's site"}, "method": {"name": "DD-RSH-CAM supercell at one k-point, with the atoms held where r²SCAN left them after a search in PBEsol, and corrected for its size", "program": "VASP 6.6.1, with our DFT code for the band gap and the permittivities, and pydefect 0.10.1 for the correction", "known_error": "Four deep acceptors' levels were 0.4 to 1.2 eV deeper than measured."}, "notes": ["Charges from +1 to −1 were calculated, in a supercell of 60 atoms whose images lie 10.5 Å apart. There, at one mean-value k-point, away from Γ, VASP relaxed nine defect structures with PBEsol, and then, with r²SCAN, the best at each charge that the defect held. A relaxation stops, often at its first step in the second functional, once it is predicted to gain under 4 meV more in the first or 8 meV in the second, and that gain is counted. One that runs out of steps may have up to 50 meV left. The size correction (after Kumagai and Oba) uses a static permittivity of 86 to 122 by axis.", "This K has no valence electron left to give once the defect's charge is −1, so at +1 the further holes are on the host's atoms. Only the nearest neighbours are listed, so longer bonds may be left out.", "The remaining notes are on the crystal's structure and ground state.", "With spin–orbit coupling a gap in r²SCAN is usually too narrow, so it needn't be nearer the real one than the gap without."], "caution": "Some of these results are doubtful; see the notes after them.", "structure": {"cell": {"a": 10.462, "b": 6.046, "c": 6.11, "beta": 125.29}, "sites": [["Ba", "4i", 0.2488, 0, 0.7442], ["Bi", "2a", 0, 0, 0], ["Ta", "2d", 0, 0.5, 0.5], ["O", "4i", 0.2712, 0, 0.2073], ["O", "8j", 0.0347, 0.2678, 0.3073]], "relaxed_in": "r²SCAN", "starting_structure": "a calculated one from the Materials Project"}, "values": {"host_band_gap_eV": 4.22, "stable_charges": null, "transition_levels": [{"charges": "+1/-1", "above_valence_band_eV": null, "below_conduction_band_eV": null}]}, "ground_state": {"method": "r²SCAN", "program": "our DFT code", "energy_above_hull_meV_per_atom": 10, "magnetic_order": "none"}, "notes_on_the_results": {"notes": ["The perfect crystal gains by a distortion that a defect or a carrier set off in another calculation, so it is probably unstable at 0 K, and these numbers are for the undistorted form.", "VASP then ran DD-RSH-CAM on two of the defect's structures and on the perfect cell, with the atoms held. Those are the states that were stable in r²SCAN or might become so, and the hybrid hasn't tested any other charge. The valence-band top is the perfect cell's highest level, moved by r²SCAN's step from its k-point to the true top, and the gap of 4.2 eV is DD-RSH-CAM's by our DFT code. These values leave out spin–orbit coupling, which narrows the ground state's gap by 0.59 eV. DD-RSH-CAM's share of exact exchange falls from 100% at short range to 20% at long range, which is the inverse of the crystal's electronic permittivity, and is half way between at 0.4 Å. Where a band edge is made of d levels whose shell isn't full, DD-RSH-CAM's gap can be far too wide: by 1 to 3 eV in the monoxides from MnO to NiO (Liu et al., 2020, J. Phys.: Condens. Matter 32, 015502). In our tests it is 0.7 eV too wide in TiO₂, whose shell is empty, and in LiCoO₂, whose cobalt has no moment, it is 6.5 eV where HSE06 gives 4.2.", "As the Fermi level rises through the gap, the defect's charge seems to go from +1 to −1. (+1/−1) isn't settled: at a charge of 0, the search for a trapped hole found only one that has at most a quarter of its orbital on any one atom, and whose depth this method can't give. Whatever that state's energy, the charges +1 and −1 cross 1.09 eV above the valence-band top and 3.13 eV below the conduction-band bottom, so the acceptor level is at least that deep. The charge of +1 may not be stable at all, since the state at a charge of 0 may lie lower.", "Counting from the valence-band top, the study from r²SCAN's energies, in HSE06's gap of 3.5 eV, has (+1/−1) unsettled at 0.64 eV. Not all of that study's levels are settled.", "At a charge of −1, it has 11 O at 2.81 to 3.36 Å, where Ba had 11 O at 2.70 to 3.30 Å. At a charge of +1, it has 12 O at 2.97 to 3.43 Å, where Ba had 12 O at 2.70 to 3.42 Å.", "The remaining notes are on the crystal's structure and ground state.", "Without spin–orbit coupling, a wide gap in r²SCAN of an oxide of Bi is typically within about 10% of the measured edge of absorption."]}, "run_times": {"this_property": ["Our DFT code, r²SCAN DFPT permittivity and Born charges with their ground state (10 atoms, 105 k-points, further k-points of its own for the field's response): 17 s on 16 vCPUs (Intel Xeon).", "Our DFT code, RPA@r²SCAN dielectric matrix at one q-point with its ground state (10 atoms, 4 k-points, 658 empty bands, 150 eV screening cutoff): 10 s on 16 vCPUs (AMD EPYC).", "Our DFT code, DD-RSH-CAM single point (10 atoms, 4×4×4 k-mesh): 36 s on 16 vCPUs (AMD EPYC).", "Our DFT code, DD-RSH-CAM's screened stand-in single point with band energies (10 atoms, 4×4×4 k-mesh, bands at 1 k-point): 47 s on 16 vCPUs (AMD EPYC).", "Our DFT code, r²SCAN single point (10 atoms, 4×4×4 k-mesh): 7 s on 4 vCPUs (AMD EPYC).", "Our DFT code, HSE06 single point with band energies (10 atoms, 4×4×4 k-mesh, bands at 1 k-point): 62 s on 16 vCPUs (AMD EPYC).", "Our DFT code, r²SCAN single point with band energies (10 atoms, 5×5×5 k-mesh, bands at 4 k-points): 13 s on 4 vCPUs (AMD EPYC).", "Our DFT code, r²SCAN DFPT Γ-point phonons, permittivity and Born charges with their ground state (10 atoms, 105 k-points, further k-points of its own for the field's response): 30 s on 16 vCPUs (AMD EPYC).", "Our DFT code, r²SCAN DFPT Γ-point phonons with their ground state (10 atoms, 7×7×7 k-mesh): 33 s on 16 vCPUs (AMD EPYC).", "pydefect, finite-size charge corrections, 20 runs: 2 to 3 s each on 4 vCPUs, summing to 41 s.", "Its runs, timed or not, include those on the perfect crystal, and the semilocal search for the defect's structures."]}}